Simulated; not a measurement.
{"formula": "Mn15Si26", "space_group": "I-42d", "property": "relaxed structure and ground state", "method": {"name": "r²SCAN+D3", "program": "dft", "in_general": "The crystal is relaxed with density functional theory in a plane-wave PAW code, using r²SCAN+D3, with spin. That is r²SCAN, a meta-GGA functional, with the D3(BJ) correction for dispersion forces. DFT starts from a learned potential's guess (PET-MAD or PET-OMat) where that lies near the starting structure, and from the starting structure too where the guess goes far. A few collinear magnetic orders are tried wherever a moment survives, and the relaxation keeps the starting symmetry unless such an order lowers it. All this is at 0 K, for perfectly ordered crystals, without zero-point energy, spin–orbit coupling or a Hubbard U. D3 adds an attraction between pairs of atoms, whose strength goes by their elements and their numbers of neighbours. It is used with Becke–Johnson damping and without its three-body term. D4 has one, but its pair terms differ too, since they depend on charges and have other fitted numbers. In the binding between layers, chains or molecules, that difference outweighed the triples in about half of 38 crystals that we compared. For some elements the pairs' strength can change abruptly with the number of neighbours, which put steps of up to 75 meV per atom in the energies of their measured crystals as we scaled the cells. Such steps turned up with Cr, Mn, Fe, Co, Ni, Ge, Mo, Tc, Ru, Pd, In, Sn, W, Re, Tl and Pb, though seldom with some of them.", "caveats": ["In our tests, without D3, r²SCAN made most magnetic metals' net moments too large, a few by over half. A weak moment can be several times too large, and even a large one may not be real."]}, "notes": ["In our tests, without D3, r²SCAN made most magnetic metals' net moments too large, a few by over half. A weak moment can be several times too large, and even a large one may not be real.", "The dispersion term of r²SCAN+D3 can change abruptly with an atom's number of neighbours. As we scaled measured crystals' cells, this put steps of up to 75 meV per atom in the energies of some with Mn. We didn't check this crystal or its elements' references for such a step. One could make its cell and energy wrong."], "structure": {"cell": {"a": 5.423, "c": 63.987}, "sites": [["Mn", "4a", 0, 0, 0], ["Mn", "8c", 0, 0, 0.0663], ["Mn", "8c", 0, 0, 0.1336], ["Mn", "8c", 0, 0, 0.199], ["Mn", "8c", 0, 0, 0.2673], ["Mn", "8c", 0, 0, 0.3319], ["Mn", "8c", 0, 0, 0.4011], ["Mn", "8c", 0, 0, 0.4652], ["Si", "8d", 0.3467, 0.25, 0.125], ["Si", "16e", 0.1551, 0.6951, 0.2196], ["Si", "16e", 0.1531, 0.2092, 0.8957], ["Si", "16e", 0.1528, 0.7273, 0.4894], ["Si", "16e", 0.1628, 0.1678, 0.433], ["Si", "16e", 0.1571, 0.1835, 0.1647], ["Si", "16e", 0.1594, 0.6746, 0.9511]], "relaxed_in": "r²SCAN+D3", "starting_structure": "a measured one from the Crystallography Open Database", "before_relaxation": {"space_group": "I-42d", "cell": {"a": 5.531, "c": 65.311}, "sites": [["Mn", "4a", 0, 0, 0], ["Mn", "8c", 0, 0, 0.0653], ["Mn", "8c", 0, 0, 0.133], ["Mn", "8c", 0, 0, 0.1996], ["Mn", "8c", 0, 0, 0.2669], ["Mn", "8c", 0, 0, 0.3326], ["Mn", "8c", 0, 0, 0.4013], ["Mn", "8c", 0, 0, 0.4644], ["Si", "8d", 0.3479, 0.25, 0.125], ["Si", "16e", 0.1485, 0.6811, 0.2189], ["Si", "16e", 0.1523, 0.2256, 0.8937], ["Si", "16e", 0.1555, 0.7161, 0.4881], ["Si", "16e", 0.1566, 0.1657, 0.432], ["Si", "16e", 0.1591, 0.1878, 0.1652], ["Si", "16e", 0.1642, 0.6833, 0.952]]}}, "values": {"volume_Å3_per_atom": 11.47, "density_g_per_cm3": 5.49, "formation_energy_eV_per_atom": -0.312, "band_gap_eV": 0.0, "magnetic_order": "ferromagnetic", "net_spin_moment_μB_per_formula_unit": 0.97, "largest_atomic_spin_moment_μB": 0.4}, "measured": ["The calculation began from the structure of COD 2310427 (Knott et al., Acta Crystallographica, 1967)."], "notes_on_the_results": {"notes": ["Relaxed Mn₁₅Si₂₆: space group I-42d, 82 atoms in the primitive cell, 11.47 Å³ per atom, 5.49 g/cm³", "Neighbours: Mn1, Mn3, Mn5, Mn7 and Mn8 have 8 Si at 2.26 to 2.51 Å and 4 Mn at 2.90 to 2.93 Å. Mn2 has 10 Si (4 at 2.26 to 2.27 and 6 at 2.57 to 2.81 Å) and 4 Mn (2 at 2.88 and 2 at 2.89 Å). Mn4 has 8 Si (4 at 2.25 to 2.28 and 4 at 2.55 to 2.56 Å) and 4 Mn (2 at 2.88 and 2 at 2.90 Å). Mn6 has 8 Si at 2.25 to 2.54 Å and 4 Mn (2 at 2.89 and 2 at 2.92 Å). Si1 and Si4 have 4 Mn at 2.29 to 2.43 Å and 6 Si at 2.56 to 2.83 Å. Si2 has 5 Mn at 2.28 to 2.67 Å and 4 Si at 2.44 to 2.70 Å. Si3 has 5 Mn (4 at 2.29 to 2.48 and 1 at 2.81 Å) and 7 Si at 2.49 to 2.86 Å. Si5 and Si7 have 5 Mn at 2.25 to 2.57 Å and 5 Si at 2.39 to 2.70 Å. Si6 has 5 Mn at 2.27 to 2.55 Å and 7 Si at 2.41 to 2.90 Å.", "Formation energy: −0.312 eV per atom, from antiferromagnetic δ-Mn (space group Im-3m, not its usual form) and Si (space group Fd-3m).", "Magnetism: undecided, since a doubled cell would be over our limit of 160 atoms, and so no order that alternates from cell to cell was tried. The results here are for the lowest order that was found without doubling the cell, which is ferromagnetic, with a net moment of 0.97 μB per formula unit (μ₀M = 0.024 T). There too, the lowest states are too close to rank with confidence. The moments within atomic spheres, whose radii are about 0.4 of each atom's shortest bond and so grow with it, are Mn1 −0.08, Mn2 0.40, Mn3 −0.10, Mn4 0.24, Mn5 −0.08, Mn6 0.12, Mn8 0.06 μB. DFT often gives a metal weak moments that the real one lacks, so these may not be real.", "This is the lowest state found from 23 collinear starts. On the structure relaxed from parallel spins, rougher runs with fewer k-points give the states these energies in meV per magnetic atom, by the share of pairs that are opposed: parallel, 0; none of Mn2–Mn4 at 2.88 Å, none of Mn4–Mn4 at 7.58 Å and all of Mn2–Mn2 at 7.99 Å, +1.2; none of Mn2–Mn4 at 2.88 Å, all of Mn4–Mn4 at 7.58 Å and none of Mn2–Mn2 at 7.99 Å, +1.3; all of Mn2–Mn4 at 2.88 Å, none of Mn4–Mn4 at 7.58 Å and all of Mn2–Mn2 at 7.99 Å (0.2 μB on Mn), +7.5. With each relaxed and with the full k-points, the best other state lies 1.1 meV per magnetic atom higher. The list leaves out further states, from +2.5 up. The atoms that count as magnetic here are 27% of the Mn.", "Band gap (r²SCAN+D3): none, so it is a metal. Its Fermi level lies about 0.2 eV below a gap of about 0.9 eV, with 2 holes between them for every 82 atoms. The density of states at the Fermi level, averaged over about 0.1 eV, is 0.33 per eV per atom. Its spin polarisation is 91%, in favour of the minority spin. It is a half-metal: the majority spin has a gap of 1.10 eV, with the Fermi level 0.10 eV above the gap's lower edge. But the average reaches an edge of that gap, so the polarisation isn't a half-metal's 100% in the other spin, and the crystal may only be near one."]}, "run_times": {"this_calculation": ["The learned potential PET-OMat, first guess at the structure, which DFT may not use (82 atoms): 13 s on 4 vCPUs (AMD EPYC).", "r²SCAN+D3 single point, with its SCF unconverged, 6 runs (82 atoms, spin-polarised): from 21 min to 65 min (both of those: 49 k-points, light settings) on 16 vCPUs (Intel Xeon), summing to 4.0 h.", "r²SCAN+D3 single point, 6 runs (82 atoms, spin-polarised): from 21 min to 67 min (both of those: 49 k-points, light settings) on 32 vCPUs, summing to 3.6 h.", "r²SCAN+D3 single point (82 atoms, 49 k-points, spin-polarised, light settings): 42 min on 16 vCPUs (Intel Xeon).", "r²SCAN+D3 relaxation, 4 runs (82 atoms): from 5.8 min (121 k-points, 5 steps) to 22 min (49 k-points, spin-polarised, 8 steps) on 16 vCPUs, summing to 42 min.", "r²SCAN+D3 single point, 21 runs (82 atoms): from 91 s (49 k-points, light settings) to 16 min (121 k-points, spin-polarised) on 16 vCPUs, summing to 1.9 h.", "r²SCAN+D3 single point with band energies, 2 runs (82 atoms, 121 k-points, spin-polarised): 8.2 min (bands at 19 k-points) and 15 min (bands at 48 k-points) on 16 vCPUs (AMD EPYC).", "s-dftd3, D3 dispersion energies at several volumes (82 atoms): 1 s on 4 vCPUs (Intel Xeon).", "Together these used 237 vCPU-hours."]}}